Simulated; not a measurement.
{"formula": "CaPd2F11", "space_group": "I4/mcm", "property": "relaxed structure and formation energy", "method": {"name": "r²SCAN", "program": "dft", "known_error": "On oxides and halides in our tests, it missed measured formation enthalpies by 0.07 eV per atom and volumes by 1% on average. Its competing phases and elements may have used any of our builds. Put on one zero, their energies agreed within 0.13 meV per atom in nine of ten, but about one magnetic run in fifty ended in another state."}, "notes": ["A learned potential took the relaxation's first steps, and DFT finished it. No distortion of lower symmetry was looked for, except any that an order of spins or orbitals brings, so the crystal may be unstable against one.", "The hull is built from a list of measured and predicted phases of these elements, in the same method. Most of those were relaxed by a learned potential and then loosely by DFT, which in a few left the potential's cell as it was.", "In our tests the cohesive energies of 22 transition metals missed by 0.4 eV per atom on average, and a compound carries its elements' errors in proportion.", "The states at the Fermi level are averaged over about 0.1 eV.", "A label such as F1 counts that element's sites, in the structure's order.", "The formation energy is relative to fcc Ca, fcc Pd (ferromagnetic in r²SCAN, unlike the real metal; the moments lower that metal by about 10 meV per Pd atom) and F₂ molecules.", "Our list of phases has no other structure of this formula, so none was compared.", "Without a U, r²SCAN can turn an insulating oxide or halide with moments into a metal.", "r²SCAN can give a metal moments that are too large, or that the real one lacks, and can choose the wrong order."], "caution": "Some of these results are doubtful; see the notes after them.", "values": {"formation_energy_eV_per_atom": -1.903, "energy_above_hull_meV_per_atom": 31, "cohesive_energy_eV_per_atom": 3.33, "band_gap_eV": 0.0, "states_at_fermi_level_per_eV_per_atom": 0.68, "unenhanced_sommerfeld_coefficient_mJ_per_K2_per_mol_of_atoms": 1.6, "density_g_per_cm3": 3.91, "volume_Å3_per_atom": 14.02, "magnetic_order": "ferromagnetic", "kind_of_order_is_decided_in_this_method": false, "net_moment_μB_per_formula_unit": 1.0, "dimensions_of_bonding": 3, "is_polar": false, "nearest_neighbours_Å": {"Pd–F": 1.82, "Ca–F": 2.38}, "neighbours": {"Ca": "8 F at 2.38 Å", "Pd": "6 F (1 at 1.82, 4 at 1.90 and 1 at 2.01 Å) [PdF₆ octahedron, uneven bonds]", "F1": "2 Pd at 2.01 Å (180° apart)", "F2": "1 Pd at 1.82 Å", "F3": "1 Pd at 1.90 Å and 1 Ca at 2.38 Å"}, "lowest_mixture_of_other_formulas": [{"formula": "CaPdF6", "space_group": "R-3", "share_of_atoms": 0.571, "formation_energy_eV_per_atom": -2.527, "structure_is_from": "the Materials Project"}, {"formula": "PdF4", "space_group": "I4_1md", "share_of_atoms": 0.357, "formation_energy_eV_per_atom": -1.362, "structure_is_from": "the Materials Project"}, {"formula": "F2", "space_group": "C2/c", "share_of_atoms": 0.071, "formation_energy_eV_per_atom": -0.048, "structure_is_from": "the Materials Project"}], "energy_above_that_mixture_meV_per_atom": 31}, "structure": {"cell": {"a": 8.757, "c": 10.24}, "sites": [["Ca", "4a", 0, 0, 0.25], ["Pd", "8h", 0.162, 0.662, 0], ["F", "4d", 0, 0.5, 0], ["F", "8h", 0.309, 0.809, 0], ["F", "32m", 0.0568, 0.2261, 0.3692]], "relaxed_in": "r²SCAN", "before_relaxation": {"source": "a calculated one from the Alexandria database", "space_group": "I4/mcm", "cell": {"a": 8.922, "c": 10.382}, "sites": [["Ca", "4a", 0, 0, 0.25], ["Pd", "8h", 0.1625, 0.6625, 0], ["F", "4d", 0, 0.5, 0], ["F", "8h", 0.31, 0.81, 0], ["F", "32m", 0.0566, 0.2261, 0.3685]]}}, "notes_on_the_results": {"notes": ["Through its 8 F, Ca shares corners with 8 Pd. Through its 6 F, Pd shares corners with 4 Ca and 1 Pd (Pd–F–Pd 180°).", "The magnetic order is undecided, since the lowest states are too close to rank with confidence.", "Its Fermi level lies about 0.2 eV below a gap of about 1.6 eV, with 2 holes between them for every 28 atoms."]}, "run_times": {"relaxation_and_ground_state": ["The learned potential PET-MAD, first guess at the structure, which DFT may not use (28 atoms): 11 s on 4 vCPUs (AMD EPYC).", "r²SCAN single point, 2 runs (28 atoms): 15 s (4×4×4 k-mesh, light settings) and 25 s (3×3×3 k-mesh, spin-polarised) on 4 vCPUs (AMD EPYC).", "r²SCAN single point, 9 runs (spin-polarised): from 12 s (28 atoms, 4×4×4 k-mesh, light settings) to 37 s (56 atoms, 108 k-points) on 16 vCPUs (AMD EPYC), summing to 3.4 min.", "r²SCAN relaxation (28 atoms, 5×5×5 k-mesh, spin-polarised, 5 steps): 23 s on 16 vCPUs (AMD EPYC).", "r²SCAN single point with band energies, 2 runs (28 atoms, 6×6×6 k-mesh, spin-polarised): 30 s (bands at 3 k-points) and 36 s (bands at 59 k-points) on 16 vCPUs (AMD EPYC).", "Together these used 81 vCPU-minutes."]}}